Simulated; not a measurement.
{"step": "AlHF* → AlF* + H*", "face": "IrAl(110)", "about": "Part of a network of reactions for the thermal atomic layer deposition of IrAl on itself. The slab was cut from the crystal at rev-vdW-DF2's lattice (a = 3.006 Å), and is 6.5 Å thick, with its lowest 50% of atoms held and Al and Ir outermost. In rev-vdW-DF2 it had the lowest surface energy, by only 1 to 3%, of 8 endings of 5 low-index faces that aren't polar, each in its smallest cell, at chemical potentials midway between those of the film's equilibria with its two neighbouring solids. In rev-vdW-DF2's tests of this slab with Cl, CO and an adatom, a finer k-mesh than the energies' moved an energy of adsorption by up to 0.04 eV (2.2%), a wider cell (where the site was the same) by 0.02 eV (1.0%), and more held layers by 0.08 eV (4.1%), where the percentages are of those energies' mean size.", "method": "Plane-wave PAW DFT in our DFT code. rev-vdW-DF2 made the structures and vibrations, from starts that learned potentials proposed, and r²SCAN+rVV10, optB88-vdW and RPBE are single points on those structures. optB88-vdW is close kin to rev-vdW-DF2, so their agreement shows little, and RPBE has no dispersion, so it binds large fragments too weakly. A star marks what is adsorbed. Each fragment is alone in its cell on a clean face, where a film that grows is crowded and rough. Energies are electronic, with no zero-point energy unless they say so. The slab is Al32Ir32, with its lowest 32 atoms held, in a cell of 1.02 nm² by 22.5 Å, with a dipole correction. Its k-mesh is 2×2 shifted for structures and 3×3 for energies, which are extrapolated from a Gaussian smearing of 0.2 eV. Each energy had a search for lower electronic states. rev-vdW-DF2's also tested for a magnet, and the other methods have spin only where it found one. Wavenumbers are with the slab held still, so by the reduced mass the stretch of a bond to one of its atoms is too low, by up to about half where that atom is much the lighter. Reactants and products are each at their lowest found, and apart, from runs that aren't among those timed here. Atoms count as bonded within 1.22 times the sum of their covalent radii plus 0.1 Å, and hollows of different stacking aren't told apart.", "search": "The learned potential PET-MAD began 18 scans and 40 guesses with the bonds half made, and refined the lowest, which it also tried at 24 other places. Another learned potential climbed from 32 copies of the lowest tops. DFT tried 1 of the lowest paths, and a lower one may exist. Moves between sites and conformers are taken to be faster than the step. One calculator jumped between all these structures, which is the likely cause of any warning on its trajectory's energy.", "known_errors": ["Against 15 barriers of small molecules on Ru, Rh, Ir and NiAl, derived from measurements (three are those of functionals that match molecular beams, one of them RPBE), the mean absolute error was 0.41 eV (46% of the mean size) in rev-vdW-DF2, 0.50 (55%) in r²SCAN+rVV10, 0.35 (39%) in optB88-vdW and 0.16 (18%) in RPBE. On average rev-vdW-DF2 put the 7 from the gas 0.56 eV (77%) too low, the 5 splittings on the surface 0.29 eV (31%) too low and the 3 recombinations 0.28 eV (22%) too high. In rev-vdW-DF2, 29 differences between them of over 0.2 eV (0.87 on average) were 58% off, and 86% had the right sign. So rev-vdW-DF2 missed our pass mark (0.2 eV and 25%, with differences under 50% off and 85% right in sign). RPBE met it. Trends between faces are barely tested. No measured case had a halogen, a precursor or a large ligand, or was on Mo or a silicide.", "In all 26 whole reactions that were checked against tabulated enthalpies (of metal halides, carbonyls and RuO₄), all four methods put the way from the gaseous precursor to the film too far uphill, by a mean 1.6 to 1.9 eV a molecule (47% to 57% of the mean size). Their spread doesn't show this error, and how it's shared among the steps is unknown.", "A random 162 steps were searched again on PET-MAD alone, about three times as hard and from another seed. In rev-vdW-DF2 its top was over 0.1 eV lower (about 14% of a typical barrier) in 24, and that much higher in 11. Only 10 of the lower ones were converged saddles that lead to the products, and those were at most 0.5 eV lower.", "As a test of the program alone, VASP made r²SCAN+rVV10 single points on the same structures for 1099 steps of smaller fragments without spin. Its barriers differed from our DFT code's by a mean 0.004 eV (0.6% of their mean size), and by at most 0.03."], "outcome": "The top is a saddle that was converged on DFT's forces, with a negative curvature along its mode. DFT relaxations from its two sides gave the structures before and after it. Those could stop at 0.05 eV/Å, so either may be a shelf and no true minimum. The Al–H distance is already 2.12 Å in the minimum before this saddle, as such a bond is stretched in the reactant too.", "top_above_the_reactants_eV": {"rev-vdW-DF2": 0.12, "r²SCAN+rVV10": 0.15, "optB88-vdW": 0.14, "RPBE": 0.13, "range": "0.03 eV, 22% of their mean size (0.03 eV without RPBE)"}, "reaction_energy_eV": {"rev-vdW-DF2": -0.14, "r²SCAN+rVV10": -0.1, "optB88-vdW": -0.15, "RPBE": -0.13, "range": "0.05 eV, 38% of their mean size (0.05 eV without RPBE)", "signs": "agree"}, "rates": {"about": "By transition-state theory, at kT/h over the highest in free energy of the top and the two sides, with no tunnelling, diffusion or count of equivalent paths. Where two fragments meet, a constant is per site, and is to be multiplied by both coverages. The adsorbate's atoms vibrate harmonically on a rigid slab, with imaginary modes and those under 50 cm⁻¹ raised to that, which understates the entropy of what is loosely bound.", "°C": [200, 300, 400], "forward": {"rev-vdW-DF2_zero_point_change_to_the_top_eV": -0.06, "rev-vdW-DF2_prefactor_over_the_top_at_300_°C_per_s": "1.0e+13", "log10_rate_constant_per_s": {"rev-vdW-DF2": [12.3, 12.4, 12.6], "r²SCAN+rVV10": [12.0, 12.2, 12.4], "optB88-vdW": [12.1, 12.3, 12.4], "RPBE": [12.2, 12.4, 12.5], "range": [0.3, 0.2, 0.2], "range_without_RPBE": [0.3, 0.2, 0.2]}}, "backward": {"rev-vdW-DF2_zero_point_change_to_the_top_eV": -0.05, "rev-vdW-DF2_prefactor_over_the_top_at_300_°C_per_s": "6.8e+12", "log10_rate_constant_per_s": {"rev-vdW-DF2": [10.5, 11.0, 11.3], "r²SCAN+rVV10": [10.7, 11.1, 11.4], "optB88-vdW": [10.2, 10.7, 11.1], "RPBE": [10.6, 11.0, 11.3], "range": [0.5, 0.4, 0.3], "range_without_RPBE": [0.5, 0.4, 0.3]}}}, "in_rev-vdW-DF2": {"apart": {"AlHF*": "Al to 2 Al and 2 Ir; H to 1 Ir", "AlF*": "Al to 2 Al and 2 Ir", "H*": "H to 1 Ir"}, "along_the_path": {"before": {"eV_against_the_top_on_the_structures_mesh": -0.14, "parting_Al1–H3_Å": 2.12, "bonded": "Al to 2 Al and 2 Ir; H to 1 Ir"}, "top": {"eV_against_the_top_on_the_structures_mesh": 0.0, "parting_Al1–H3_Å": 2.91, "bonded": "Al to 2 Al and 2 Ir; H to 1 Ir"}, "after": {"eV_against_the_top_on_the_structures_mesh": -0.02, "parting_Al1–H3_Å": 3.2, "bonded": "Al to 2 Al and 2 Ir; H to 2 Ir"}}, "at_the_top": {"bonds_to_the_slab_Å": {"Al1–Ir(s)": [2.41, 2.47], "Al1–Al(s)": [2.9, 2.91], "H3–Ir(s)": [1.69]}, "own_bonds_Å": {"Al1–F2": 1.66}, "bader_charge_e": 1.03, "bader_charges_e": {"Al1": 2.02, "F2": -0.87, "H3": -0.12}, "work_function_eV": {"clean": 5.22, "with_it": 5.5}, "d_band_centre_of_the_bonded_atoms_when_clean_eV": -1.69, "largest_move_of_a_slab_atom_Å": 0.19, "wavenumbers_cm-1": "379i 63 96 138 197 225 262 840 1682", "structure_Å": "Al1 0.00 0.00 1.80; F2 -0.05 -0.05 3.45; H3 -1.71 -2.26 1.12; Al(s) -1.84 1.22 -0.09; Al(s) 1.76 -1.33 -0.09; Ir(s) 0.81 1.15 -0.16; Ir(s) -0.94 -1.33 -0.06"}}, "doubts": ["Some of these results are doubtful; see the notes after them."], "notes_on_the_results": {"doubts": ["AlHF* is 0.62 eV higher in rev-vdW-DF2 in the lowest pose found with no bond past the usual limit."]}, "run_times": ["a search for a fragment's poses with the learned potential PET-MAD (67 atoms): 125 s on 16 vCPUs (AMD EPYC).", "a search for a step's saddles with the learned potential PET-MAD (67 atoms): 324 s on 16 vCPUs (AMD EPYC).", "rev-vdW-DF2 search for a saddle and its ends in our DFT code, with the learned potential PET-MAD choosing the steps, 2 runs (67 atoms): 81 to 356 s each on 16 vCPUs (AMD EPYC, Intel Xeon).", "rev-vdW-DF2 relaxation of a slab in our DFT code (64 atoms): 18 s on 16 vCPUs (AMD EPYC).", "rev-vdW-DF2 single point on a slab in our DFT code, with a search for lower electronic states, 3 runs (64 to 67 atoms): 18 to 173 s each on 16 vCPUs (AMD EPYC).", "r²SCAN+rVV10 single point on a slab in our DFT code, with a search for lower electronic states, 2 runs (64 to 67 atoms): 67 to 119 s each on 16 vCPUs (AMD EPYC).", "optB88-vdW single point on a slab in our DFT code, with a search for lower electronic states, 2 runs (64 to 67 atoms): 24 to 27 s each on 16 vCPUs (AMD EPYC).", "RPBE single point on a slab in our DFT code, with a search for lower electronic states, 2 runs (64 to 67 atoms): 18 to 20 s each on 16 vCPUs (AMD EPYC).", "searches for saddles and their ends with a learned potential, and not DFT (67 atoms): 19 s on one shared H100.", "rev-vdW-DF2 force constants of an adsorbate by finite differences in our DFT code (67 atoms): 149 s on 16 vCPUs (AMD EPYC)."]}